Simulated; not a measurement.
{"material": "amorphous Ta₀.₆Hf₀.₄O₂.₃ on 4H-SiC", "family": "amorphous insulators on GaN and silicon carbide", "design": {"channel": "4H-SiC", "host": "Ta", "guest": "Hf", "share": 0.4, "nitrogen": 0}, "what": "one cell of amorphous Ta₀.₆Hf₀.₄O₂.₃", "formula": "Hf12Ta18O69", "method": "Quenched from the melt with the learned potential PET-MAD, which also gave the vibrations, and relaxed with its cell in r²SCAN (our DFT code). The gap with vibrations is from one snapshot, so its difference from the gap at rest is noisy. A gap is at Γ. It passes over one filled level for every 20 anions, and up to as many empty ones that are spread over fewer than ten atoms. The optical permittivity is from r²SCAN in VASP.", "check_against_measurements": {"summary": "Barriers for holes were compared with 18 photoemission values from three groups, mostly of simple oxides on GaN. A change of insulator within one group's values was 0.63 eV off, against 1.03 eV for predicting no change, but among the metal oxides alone it was hardly better than predicting no change. Barriers for electrons failed the same check (1.6 eV off, no better than no change), and oxynitrides, the interface's own dipole and the other properties are unchecked.", "properties": {"barrier for holes": {"bar": "missed, with an error in a change of 0.63 eV, where 0.5 was allowed and predicting no change gives 1.03", "least_change_taken_as_resolved": "0.65 eV"}}, "failed": {"barrier for electrons": "an error in a change of 1.63 eV, against a bar of 0.50 and 1.60 for predicting no change"}}, "known_limit": "Against 12 measured cases on GaN and SiC, ten of this method's conduction edges were within about 0.8 eV, as often high as low. MgO's was about 3 eV too low, and that of an oxide of Al and Ti 1.5 eV too high. So a change in the barrier for electrons between insulators was no better than predicting none.", "caveats": ["By our own rule, a cell is partly crystallised if its cations' strongest Bragg peak is over half a perfect crystal's. Glassy ones have 0.15 to 0.4 of it, and some lie between.", "The hybrid's gaps of these glasses can miss those of real films by about 2 eV either way. Silica's is 9.9 eV against a measured 8.9 (Afanas'ev and Stesmans, 2000), and MgO's barriers on GaN are 2.3 eV for holes and 0.1 for electrons, against a measured 1.2 and 2.8 (Supardan and colleagues, 2019)."], "quench_ps": 13.8, "partly_crystallised": false, "density_g_cm3": 7.697, "optical_permittivity_zz": 4.103, "gap_ev": {"r2scan": 4.119, "hse06": 5.195, "dielectric_dependent_pbe0": 5.906, "dielectric_dependent_pbe0_with_vibrations": 5.426}, "cations": {"Hf": {"anions_around": 5.917, "median_bond_angstrom": 2.072}, "Ta": {"anions_around": 5.833, "median_bond_angstrom": 1.986}}, "largest_force_left_ev_angstrom": 0.058, "structure_from_learned_potential": {"lattice_angstrom": [[11.186, 0.0, 0.0], [0.0, 11.186, 0.0], [0.0, 0.0, 11.186]], "sites_fractional": [["O", 0.295, 0.2861, 0.8573], ["Hf", 0.9422, 0.8332, 0.4873], ["Ta", 0.4016, 0.2602, 0.236], ["Hf", 0.9475, 0.2071, 0.9935], ["O", 0.3225, 0.0757, 0.5971], ["O", 0.577, 0.0483, 0.4419], ["O", 0.8873, 0.1766, 0.5509], ["Hf", 0.05, 0.1204, 0.5179], ["Hf", 0.0057, 0.5146, 0.523], ["O", 0.1827, 0.4632, 0.4871], ["O", 0.6476, 0.9315, 0.2446], ["O", 0.3722, 0.4439, 0.2386], ["Ta", 0.2116, 0.3768, 0.9881], ["Ta", 0.1255, 0.9723, 0.9583], ["O", 0.8745, 0.6348, 0.2371], ["O", 0.5637, 0.2064, 0.8627], ["O", 0.9795, 0.3236, 0.1422], ["O", 0.5238, 0.8564, 0.0438], ["Ta", 0.9659, 0.4985, 0.1603], ["O", 0.2185, 0.2945, 0.3214], ["Ta", 0.6795, 0.908, 0.0876], ["Hf", 0.1739, 0.7108, 0.9965], ["O", 0.4481, 0.2678, 0.3951], ["O", 0.9257, 0.6596, 0.4789], ["O", 0.7408, 0.6368, 0.8432], ["O", 0.7458, 0.7387, 0.0754], ["O", 0.3502, 0.4791, 0.7309], ["O", 0.6134, 0.4236, 0.9592], ["O", 0.5954, 0.4336, 0.7155], ["Ta", 0.6938, 0.5812, 0.9896], ["O", 0.9764, 0.0595, 0.8887], ["O", 0.1438, 0.0391, 0.3912], ["Ta", 0.6894, 0.7381, 0.7021], ["O", 0.0125, 0.6451, 0.0692], ["O", 0.0721, 0.3131, 0.9241], ["O", 0.6611, 0.0563, 0.9946], ["O", 0.6146, 0.835, 0.5779], ["Ta", 0.4414, 0.8016, 0.9037], ["O", 0.2722, 0.8832, 0.976], ["O", 0.0482, 0.8456, 0.8686], ["O", 0.6453, 0.2599, 0.5599], ["O", 0.6075, 0.5574, 0.1682], ["Ta", 0.6261, 0.0407, 0.8136], ["O", 0.2728, 0.6332, 0.3448], ["O", 0.4267, 0.8422, 0.4099], ["O", 0.1748, 0.5445, 0.9018], ["Hf", 0.9053, 0.9371, 0.7694], ["O", 0.2644, 0.2677, 0.1028], ["O", 0.7501, 0.179, 0.3725], ["Hf", 0.4696, 0.1645, 0.5362], ["O", 0.5245, 0.6475, 0.9709], ["O", 0.8026, 0.1872, 0.1279], ["Ta", 0.7381, 0.1039, 0.5403], ["O", 0.0846, 0.8469, 0.0979], ["O", 0.8296, 0.4968, 0.0486], ["O", 0.0841, 0.5736, 0.672], ["O", 0.1502, 0.4762, 0.1366], ["O", 0.7012, 0.6066, 0.6074], ["O", 0.338, 0.1044, 0.2418], ["Ta", 0.2092, 0.4645, 0.3235], ["O", 0.1293, 0.8091, 0.4701], ["O", 0.2923, 0.7217, 0.8403], ["O", 0.7249, 0.8897, 0.8363], ["O", 0.5291, 0.7444, 0.7725], ["O", 0.6701, 0.7337, 0.3653], ["Ta", 0.2377, 0.5922, 0.7379], ["Ta", 0.6911, 0.4286, 0.5782], ["Ta", 0.9276, 0.7901, 0.1529], ["O", 0.541, 0.2596, 0.1467], ["O", 0.481, 0.9568, 0.8382], ["Hf", 0.4357, 0.5543, 0.1047], ["O", 0.9989, 0.1989, 0.3438], ["O", 0.0018, 0.971, 0.6116], ["Hf", 0.7128, 0.5758, 0.3068], ["O", 0.5808, 0.0712, 0.6542], ["Hf", 0.6644, 0.2497, 0.0095], ["O", 0.7839, 0.0667, 0.7183], ["Hf", 0.4712, 0.3704, 0.8227], ["O", 0.0362, 0.4944, 0.3272], ["O", 0.3814, 0.4444, 0.9789], ["Ta", 0.2644, 0.1734, 0.7236], ["O", 0.4154, 0.2605, 0.6795], ["O", 0.133, 0.2257, 0.6373], ["O", 0.6332, 0.4727, 0.4284], ["O", 0.2099, 0.0599, 0.8356], ["O", 0.9412, 0.8488, 0.3057], ["O", 0.8097, 0.2627, 0.9088], ["Ta", 0.283, 0.756, 0.4543], ["O", 0.8515, 0.7995, 0.6603], ["O", 0.3137, 0.6778, 0.0944], ["O", 0.8606, 0.4214, 0.5691], ["Ta", 0.5968, 0.8782, 0.4162], ["Ta", 0.8542, 0.2538, 0.2744], ["Hf", 0.1612, 0.137, 0.2483], ["O", 0.8231, 0.42, 0.2792], ["O", 0.3053, 0.6867, 0.6008], ["O", 0.8556, 0.9281, 0.0859], ["O", 0.0872, 0.0877, 0.087], ["O", 0.787, 0.9507, 0.4738]]}, "structure_after_r2scan": {"lattice_angstrom": [[11.027, 0.085, 0.102], [0.085, 11.353, 0.01], [0.102, 0.01, 11.207]], "sites_fractional": [["O", 0.2947, 0.2888, 0.8586], ["Hf", 0.9461, 0.8338, 0.4867], ["Ta", 0.4013, 0.2614, 0.2368], ["Hf", 0.9504, 0.2085, 0.9927], ["O", 0.3153, 0.0827, 0.5958], ["O", 0.5744, 0.0468, 0.4442], ["O", 0.8868, 0.1732, 0.5528], ["Hf", 0.0532, 0.1208, 0.5206], ["Hf", 0.0068, 0.5147, 0.5267], ["O", 0.1872, 0.4634, 0.4888], ["O", 0.6459, 0.9291, 0.244], ["O", 0.3728, 0.4428, 0.2363], ["Ta", 0.2103, 0.3806, 0.9885], ["Ta", 0.1229, 0.972, 0.9586], ["O", 0.8723, 0.6316, 0.2406], ["O", 0.5629, 0.2054, 0.8633], ["O", 0.9819, 0.3231, 0.1445], ["O", 0.5233, 0.8542, 0.0412], ["Ta", 0.9656, 0.4977, 0.1633], ["O", 0.2179, 0.2966, 0.3205], ["Ta", 0.6788, 0.9067, 0.0866], ["Hf", 0.1697, 0.7121, 0.9899], ["O", 0.448, 0.2684, 0.3951], ["O", 0.9354, 0.6622, 0.4831], ["O", 0.745, 0.6378, 0.8454], ["O", 0.747, 0.7381, 0.0767], ["O", 0.3535, 0.4784, 0.7301], ["O", 0.6173, 0.4228, 0.9597], ["O", 0.5993, 0.4309, 0.718], ["Ta", 0.694, 0.5782, 0.9891], ["O", 0.9749, 0.0588, 0.8895], ["O", 0.1437, 0.0425, 0.3871], ["Ta", 0.6931, 0.7353, 0.7022], ["O", 0.0127, 0.6449, 0.0727], ["O", 0.0714, 0.317, 0.9238], ["O", 0.6591, 0.055, 0.9939], ["O", 0.6176, 0.8336, 0.5799], ["Ta", 0.4391, 0.802, 0.9045], ["O", 0.2729, 0.8821, 0.9701], ["O", 0.0493, 0.8468, 0.8657], ["O", 0.6453, 0.2609, 0.5566], ["O", 0.6044, 0.5602, 0.1685], ["Ta", 0.6251, 0.039, 0.8144], ["O", 0.2745, 0.6314, 0.3411], ["O", 0.4304, 0.84, 0.4108], ["O", 0.1745, 0.5449, 0.9016], ["Hf", 0.9066, 0.9358, 0.7693], ["O", 0.2639, 0.2712, 0.1016], ["O", 0.7515, 0.1765, 0.3728], ["Hf", 0.4665, 0.1655, 0.5359], ["O", 0.5247, 0.6459, 0.9708], ["O", 0.8045, 0.1881, 0.1259], ["Ta", 0.7365, 0.1032, 0.541], ["O", 0.0813, 0.8464, 0.0932], ["O", 0.8335, 0.497, 0.0498], ["O", 0.0828, 0.5706, 0.6759], ["O", 0.1499, 0.4768, 0.1374], ["O", 0.7039, 0.6041, 0.6106], ["O", 0.3389, 0.1084, 0.2387], ["Ta", 0.21, 0.4651, 0.325], ["O", 0.1341, 0.8145, 0.4657], ["O", 0.2917, 0.7201, 0.8355], ["O", 0.7264, 0.8902, 0.8385], ["O", 0.5316, 0.7434, 0.7742], ["O", 0.672, 0.7332, 0.3666], ["Ta", 0.2392, 0.5915, 0.7358], ["Ta", 0.6897, 0.4268, 0.5763], ["Ta", 0.9236, 0.7858, 0.1536], ["O", 0.5441, 0.263, 0.1472], ["O", 0.4797, 0.9545, 0.8377], ["Hf", 0.4316, 0.5555, 0.1036], ["O", 0.9978, 0.2042, 0.3467], ["O", 0.0047, 0.9711, 0.6102], ["Hf", 0.7072, 0.575, 0.3076], ["O", 0.5795, 0.0748, 0.6554], ["Hf", 0.6651, 0.2472, 0.0072], ["O", 0.7831, 0.0638, 0.7181], ["Hf", 0.4713, 0.3681, 0.8234], ["O", 0.0346, 0.4914, 0.3313], ["O", 0.382, 0.4456, 0.9782], ["Ta", 0.2602, 0.1779, 0.7271], ["O", 0.4139, 0.2608, 0.68], ["O", 0.1253, 0.2283, 0.6437], ["O", 0.6252, 0.478, 0.4328], ["O", 0.2108, 0.0639, 0.8396], ["O", 0.9384, 0.8434, 0.3055], ["O", 0.8123, 0.2614, 0.9062], ["Ta", 0.287, 0.7527, 0.4506], ["O", 0.8552, 0.8006, 0.6605], ["O", 0.3095, 0.6793, 0.0883], ["O", 0.8609, 0.419, 0.5642], ["Ta", 0.6013, 0.8784, 0.4195], ["Ta", 0.8527, 0.2548, 0.2733], ["Hf", 0.1591, 0.1424, 0.2464], ["O", 0.818, 0.4191, 0.2802], ["O", 0.3049, 0.6828, 0.5966], ["O", 0.8553, 0.9248, 0.0848], ["O", 0.0874, 0.0873, 0.0868], ["O", 0.7864, 0.9507, 0.4736]]}, "run_times": ["r²SCAN and HSE06 on the channel's crystal in our DFT code (8 atoms): 8 s on 16 vCPUs (Intel Xeon).", "melt, quench and vibrations of the glass with PET-MAD, 6 runs (99 atoms): 2,014 to 2,420 s each on 4 vCPUs (AMD EPYC).", "r²SCAN relaxation of the glass in our DFT code, 6 runs (99 atoms): 110 to 450 s each on 16 vCPUs (AMD EPYC, Intel Xeon).", "levels of the glass in our DFT code, once with HSE06 and twice with dielectric-dependent PBE0, 6 runs (99 atoms): 310 to 580 s each on 16 vCPUs (AMD EPYC, Intel Xeon).", "melt and quench of the insulator on the channel with PET-MAD, 10 runs (279 atoms): 1,137 to 3,322 s each on 16 vCPUs (AMD EPYC, Intel Xeon).", "r²SCAN relaxation of the stack in our DFT code, 10 runs (375 atoms): 276 to 710 s each on 16 vCPUs (AMD EPYC, Intel Xeon)."]}